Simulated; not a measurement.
{"formula": "Ag3Ga2AlSe6", "space_group": "I-4", "property": "surface energy and band edges", "of": {"face": "(1 1 0)", "terminations": ["3 Se, with Ag3GaAl2 at 0.14 Å beneath it as cut", "3 Se, with Ag3Ga3 at 0.15 Å beneath it as cut"]}, "method": {"name": "r²SCAN on a slab, with HSE06 for the band edges that are marked so", "program": "dft", "known_error": "In our tests on ten faces, ionisation energies were on average 0.4 eV off in HSE06 and 0.8 in r²SCAN, and up to 1.1 and 1.7 too low (MgO), and seven faces' affinities 0.3 and 0.4 eV off on average, and up to 0.9 and 1.2; the surface energy is untested."}, "notes": ["The cut breaks 4.3 Ag–Se (2.65 to 2.66 Å), 2.9 Ga–Se (2.42 Å) and 1.4 Al–Se (2.40 Å) bonds per nm², for the two new faces together.", "The slab's two sides differ, so its energy and stress are their means, and any pair of numbers is in the order of the terminations.", "The slab is bare and stoichiometric. A learned potential (PET-OMat) chose its cut and starting positions, from which r²SCAN relaxed it, with its middle held. A reconstruction may have been missed.", "The remaining notes are on the crystal's structure and ground state.", "r²SCAN puts Cu's and Ag's filled d levels too high, so such a compound's gap is typically 0.6 to 1.1 eV too narrow, and can close."], "values": {"mean_surface_energy_J_per_m2": 0.37, "ionisation_energy_eV": [5.79, 5.76], "electron_affinity_eV": [4.65, 4.63], "ionisation_energy_hse06_eV": [6.17, 6.14], "electron_affinity_hse06_eV": [4.48, 4.45], "mean_tensile_surface_stress_averaged_over_directions_N_per_m": 0.7, "outer_atoms_move_out_from_slab_middle_A": [{"Se": 0.42}, {"Se": 0.41}]}, "structure": {"cell": {"a": 6.013, "c": 32.902}, "sites": [["Ag", "2a", 0, 0, 0], ["Ag", "2c", 0, 0.5, 0.25], ["Ag", "4e", 0, 0, 0.3341], ["Ag", "4f", 0, 0.5, 0.5832], ["Ga", "2b", 0, 0, 0.5], ["Ga", "2d", 0, 0.5, 0.75], ["Ga", "4e", 0, 0, 0.1667], ["Al", "4f", 0, 0.5, 0.0832], ["Se", "8g", 0.2147, 0.2506, 0.1244], ["Se", "8g", 0.2151, 0.251, 0.4581], ["Se", "8g", 0.2182, 0.2505, 0.7918]], "relaxed_in": "r²SCAN", "starting_structure": "a guess, made by putting other elements into another crystal's structure, and relaxing or resizing it with learned potentials", "slab": {"atoms": 120, "thickness_A": 21.3, "surface_cell": {"a": 8.5, "b": 16.99, "gamma": 104.5}}}, "ground_state": {"method": "r²SCAN", "program": "dft", "energy_above_hull_meV_per_atom": 0, "magnetic_order": "none"}, "run_times": {"this_property": ["The learned potential PET-OMat, first guess at the structure, which DFT may not use (24 atoms): 11 s on 4 vCPUs (AMD EPYC).", "The learned potential PET-OMat, screening and relaxations of candidate slabs, 4 runs: from 86 s (at most 128 atoms, 1 face) to 7.6 min (at most 128 atoms, 12 faces) on 16 vCPUs (AMD EPYC), summing to 16 min.", "r²SCAN single point, 20 runs (cell with vacuum): from 17 s (48 atoms, 2 k-points) to 2.8 min (120 atoms, 6 k-points) on 16 vCPUs (AMD EPYC), summing to 24 min.", "r²SCAN single point, 3 runs (24 atoms): from 37 s (24 k-points) to 76 s (40 k-points) on 4 vCPUs (AMD EPYC), summing to 2.9 min.", "r²SCAN relaxation in a fixed cell, 10 runs (cell with vacuum): from 30 s (48 atoms, 3 k-points, 5 steps) to 3.1 min (120 atoms, 3 k-points, 6 steps) on 16 vCPUs (AMD EPYC), summing to 15 min.", "r²SCAN single point with band energies, 5 runs (cell with vacuum): from 2.5 min (72 atoms, 8 k-points, bands at 11 k-points) to 9.8 min (120 atoms, 6 k-points, bands at 17 k-points) on 16 vCPUs (AMD EPYC), summing to 26 min.", "r²SCAN single point with band energies (24 atoms, 25 k-points, bands at 1 k-point): 28 s on 4 vCPUs (AMD EPYC).", "HSE06 single point with band energies (24 atoms, 25 k-points, bands at 1 k-point): 45 s on 32 vCPUs (AMD EPYC).", "HSE06 single point, 5 runs (2 k-points, cell with vacuum): from 85 s (48 atoms) to 3.3 min (72 atoms) on 16 vCPUs (AMD EPYC), summing to 13 min.", "Together these used 26 vCPU-hours.", "These runs were for 5 cuts of its faces together."]}}